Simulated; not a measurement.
{"formula": "Ca4Al6O12(SO4)", "space_group": "I-4", "property": "infrared spectrum", "method": {"name": "r²SCAN, from the harmonic vibrations at Γ and the Born charges", "program": "dft", "known_error": "In our tests of r²SCAN on 200 measured infrared and Raman lines of 41 crystals, half of the frequencies were within 1.6% and nine in ten within 7%, soft ones worst, but no intensity was compared with a measurement."}, "notes": ["By symmetry, the optical modes are 18A, seen in Raman spectra alone; and 20B + 20E, seen in both Raman and infrared spectra.", "Only a few kinds of bond are examined in naming a mode's motion, so it may also stretch others.", "The lines are at their harmonic, transverse frequencies. Stability away from Γ wasn't calculated. Intensities are areas, averaged over directions and for a mole of the formula as it's written. A relative one has the largest as 100, and is null where symmetry forbids the line. Brackets give the direction of the field that is absorbed. Only the main shares of the kinetic energy are given.", "The remaining notes are on the crystal's structure and ground state.", "The gap in r²SCAN is typically 20 to 30% too narrow, by our tests."], "structure": {"cell": {"a": 9.232, "c": 9.31}, "sites": [["Ca", "8g", 0.2032, 0.2689, 0.0317], ["Al", "2a", 0, 0, 0], ["Al", "2b", 0, 0, 0.5], ["Al", "8g", 0.0131, 0.2489, 0.7458], ["S", "2c", 0, 0.5, 0.25], ["O", "8g", 0.0156, 0.3697, 0.1585], ["O", "8g", 0.0283, 0.841, 0.9057], ["O", "8g", 0.0701, 0.1474, 0.5978], ["O", "8g", 0.1477, 0.663, 0.7008]], "relaxed_in": "r²SCAN", "starting_structure": "a calculated one from the Alexandria database"}, "values": {"infrared_active_lines": 40, "strongest_line_cm-1": 849, "its_intensity_km_per_mol": 3291, "total_intensity_km_per_mol": 16414, "highest_polar_longitudinal_frequency_cm-1": 1151, "lines": [{"frequency_cm-1": 40, "symmetry": "E (⊥ c)", "relative_intensity": 0, "raman_active": true, "kinetic_energy": "O 71%, Ca 20%"}, {"frequency_cm-1": 68, "symmetry": "E (⊥ c)", "relative_intensity": 1, "raman_active": true, "kinetic_energy": "O 77%"}, {"frequency_cm-1": 76, "symmetry": "A", "relative_intensity": null, "raman_active": true, "kinetic_energy": "O 59%, Ca 41%"}, {"frequency_cm-1": 87, "symmetry": "B (∥ c)", "relative_intensity": 5, "raman_active": true, "kinetic_energy": "O 60%, Ca 28%"}, {"frequency_cm-1": 95, "symmetry": "E (⊥ c)", "relative_intensity": 1, "raman_active": true, "kinetic_energy": "O 47%, Ca 30%"}, {"frequency_cm-1": 101, "symmetry": "A", "relative_intensity": null, "raman_active": true, "kinetic_energy": "O 56%, Ca 27%, Al 17%"}, {"frequency_cm-1": 116, "symmetry": "B (∥ c)", "relative_intensity": 0, "raman_active": true, "kinetic_energy": "O 61%, Al 16%"}, {"frequency_cm-1": 138, "symmetry": "E (⊥ c)", "relative_intensity": 7, "raman_active": true, "kinetic_energy": "O 65%, Ca 21%"}, {"frequency_cm-1": 182, "symmetry": "A", "relative_intensity": null, "raman_active": true, "kinetic_energy": "Ca 84%"}, {"frequency_cm-1": 184, "symmetry": "B (∥ c)", "relative_intensity": 0, "raman_active": true, "kinetic_energy": "Al 75%, O 25%"}, {"frequency_cm-1": 189, "symmetry": "A", "relative_intensity": null, "raman_active": true, "kinetic_energy": "O 83%"}, {"frequency_cm-1": 191, "symmetry": "B (∥ c)", "relative_intensity": 2, "raman_active": true, "kinetic_energy": "Ca 85%"}, {"frequency_cm-1": 193, "symmetry": "E (⊥ c)", "relative_intensity": 0, "raman_active": true, "kinetic_energy": "O 57%, Ca 27%, Al 15%"}, {"frequency_cm-1": 211, "symmetry": "A", "relative_intensity": null, "raman_active": true, "kinetic_energy": "O 63%, Ca 29%"}, {"frequency_cm-1": 211, "symmetry": "B (∥ c)", "relative_intensity": 1, "raman_active": true, "kinetic_energy": "Ca 82%"}, {"frequency_cm-1": 226, "symmetry": "E (⊥ c)", "relative_intensity": 2, "raman_active": true, "kinetic_energy": "Ca 52%, O 38%"}, {"frequency_cm-1": 237, "symmetry": "B (∥ c)", "relative_intensity": 11, "raman_active": true, "kinetic_energy": "Ca 44%, O 42%"}, {"frequency_cm-1": 246, "symmetry": "E (⊥ c)", "relative_intensity": 23, "raman_active": true, "kinetic_energy": "Ca 45%, O 43%"}, {"frequency_cm-1": 246, "symmetry": "A", "relative_intensity": null, "raman_active": true, "kinetic_energy": "Ca 52%, O 46%"}, {"frequency_cm-1": 279, "symmetry": "B (∥ c)", "relative_intensity": 1, "raman_active": true, "kinetic_energy": "O 81%"}, {"frequency_cm-1": 283, "symmetry": "A", "relative_intensity": null, "raman_active": true, "kinetic_energy": "O 58%, Al 25%, Ca 17%"}, {"frequency_cm-1": 288, "symmetry": "E (⊥ c)", "relative_intensity": 0, "raman_active": true, "kinetic_energy": "O 40%, Ca 31%, Al 29%"}, {"frequency_cm-1": 302, "symmetry": "A", "relative_intensity": null, "raman_active": true, "kinetic_energy": "O 65%, Ca 17%, Al 17%"}, {"frequency_cm-1": 303, "symmetry": "E (⊥ c)", "relative_intensity": 0, "raman_active": true, "kinetic_energy": "O 85%"}, {"frequency_cm-1": 324, "symmetry": "B (∥ c)", "relative_intensity": 0, "raman_active": true, "kinetic_energy": "O 94%"}, {"frequency_cm-1": 394, "symmetry": "E (⊥ c)", "relative_intensity": 54, "raman_active": true, "kinetic_energy": "O 55%, Al 42%"}, {"frequency_cm-1": 394, "symmetry": "B (∥ c)", "relative_intensity": 30, "raman_active": true, "kinetic_energy": "O 56%, Al 42%"}, {"frequency_cm-1": 398, "symmetry": "A", "relative_intensity": null, "raman_active": true, "kinetic_energy": "O 58%, Al 30%"}, {"frequency_cm-1": 401, "symmetry": "E (⊥ c)", "relative_intensity": 6, "raman_active": true, "kinetic_energy": "O 48%, Al 40%"}, {"frequency_cm-1": 416, "symmetry": "B (∥ c)", "relative_intensity": 0, "raman_active": true, "kinetic_energy": "O 75%, Al 18%"}, {"frequency_cm-1": 422, "symmetry": "E (⊥ c)", "relative_intensity": 4, "raman_active": true, "kinetic_energy": "O 71%, Al 20%"}, {"frequency_cm-1": 425, "symmetry": "A", "relative_intensity": null, "raman_active": true, "kinetic_energy": "O 98%", "motion": "bends SO₄ groups"}, {"frequency_cm-1": 451, "symmetry": "A", "relative_intensity": null, "raman_active": true, "kinetic_energy": "O 88%"}, {"frequency_cm-1": 462, "symmetry": "A", "relative_intensity": null, "raman_active": true, "kinetic_energy": "O 84%"}, {"frequency_cm-1": 463, "symmetry": "B (∥ c)", "relative_intensity": 0, "raman_active": true, "kinetic_energy": "O 81%, Al 17%"}, {"frequency_cm-1": 472, "symmetry": "B (∥ c)", "relative_intensity": 1, "raman_active": true, "kinetic_energy": "O 95%", "motion": "bends SO₄ groups"}, {"frequency_cm-1": 505, "symmetry": "A", "relative_intensity": null, "raman_active": true, "kinetic_energy": "Al 66%, O 34%"}, {"frequency_cm-1": 515, "symmetry": "B (∥ c)", "relative_intensity": 0, "raman_active": true, "kinetic_energy": "Al 61%, O 39%"}, {"frequency_cm-1": 524, "symmetry": "E (⊥ c)", "relative_intensity": 0, "raman_active": true, "kinetic_energy": "Al 51%, O 49%"}, {"frequency_cm-1": 534, "symmetry": "A", "relative_intensity": null, "raman_active": true, "kinetic_energy": "O 54%, Al 46%"}, {"frequency_cm-1": 601, "symmetry": "B (∥ c)", "relative_intensity": 2, "raman_active": true, "kinetic_energy": "O 72%, S 25%", "motion": "bends SO₄ groups"}, {"frequency_cm-1": 624, "symmetry": "E (⊥ c)", "relative_intensity": 15, "raman_active": true, "kinetic_energy": "O 64%, Al 18%, S 17%", "motion": "bends SO₄ groups"}, {"frequency_cm-1": 638, "symmetry": "E (⊥ c)", "relative_intensity": 16, "raman_active": true, "kinetic_energy": "Al 55%, O 39%"}, {"frequency_cm-1": 638, "symmetry": "B (∥ c)", "relative_intensity": 11, "raman_active": true, "kinetic_energy": "Al 71%, O 27%", "motion": "stretches Al–O"}, {"frequency_cm-1": 686, "symmetry": "B (∥ c)", "relative_intensity": 7, "raman_active": true, "kinetic_energy": "Al 71%, O 29%", "motion": "stretches Al–O"}, {"frequency_cm-1": 690, "symmetry": "E (⊥ c)", "relative_intensity": 12, "raman_active": true, "kinetic_energy": "Al 71%, O 29%", "motion": "stretches Al–O"}, {"frequency_cm-1": 816, "symmetry": "B (∥ c)", "relative_intensity": 9, "raman_active": true, "kinetic_energy": "O 74%, Al 26%", "motion": "stretches Al–O"}, {"frequency_cm-1": 849, "symmetry": "E (⊥ c)", "relative_intensity": 100, "raman_active": true, "kinetic_energy": "O 74%, Al 26%", "motion": "stretches Al–O"}, {"frequency_cm-1": 857, "symmetry": "B (∥ c)", "relative_intensity": 49, "raman_active": true, "kinetic_energy": "O 78%, Al 22%", "motion": "stretches Al–O"}, {"frequency_cm-1": 882, "symmetry": "A", "relative_intensity": null, "raman_active": true, "kinetic_energy": "O 77%, Al 23%", "motion": "stretches Al–O"}, {"frequency_cm-1": 886, "symmetry": "E (⊥ c)", "relative_intensity": 31, "raman_active": true, "kinetic_energy": "O 75%, Al 25%", "motion": "stretches Al–O"}, {"frequency_cm-1": 900, "symmetry": "A", "relative_intensity": null, "raman_active": true, "kinetic_energy": "O 81%, Al 19%", "motion": "stretches Al–O"}, {"frequency_cm-1": 921, "symmetry": "B (∥ c)", "relative_intensity": 9, "raman_active": true, "kinetic_energy": "O 86%", "motion": "stretches Al–O"}, {"frequency_cm-1": 950, "symmetry": "A", "relative_intensity": null, "raman_active": true, "kinetic_energy": "O 83%, Al 16%", "motion": "stretches Al–O"}, {"frequency_cm-1": 950, "symmetry": "E (⊥ c)", "relative_intensity": 2, "raman_active": true, "kinetic_energy": "O 78%, Al 22%", "motion": "stretches Al–O"}, {"frequency_cm-1": 1005, "symmetry": "A", "relative_intensity": null, "raman_active": true, "kinetic_energy": "O 100%", "motion": "stretches S–O symmetrically"}, {"frequency_cm-1": 1118, "symmetry": "B (∥ c)", "relative_intensity": 28, "raman_active": true, "kinetic_energy": "O 56%, S 44%", "motion": "stretches S–O antisymmetrically"}, {"frequency_cm-1": 1123, "symmetry": "E (⊥ c)", "relative_intensity": 53, "raman_active": true, "kinetic_energy": "O 56%, S 44%", "motion": "stretches S–O antisymmetrically"}]}, "ground_state": {"method": "r²SCAN", "program": "dft", "energy_above_hull_meV_per_atom": 18, "magnetic_order": "none"}, "notes_on_the_results": {"notes": ["The Born charges, as means over directions and each element's atoms, are 2.33 for Ca, 2.46 for Al, 3.65 for S and −1.73 for O. A line's dipole needn't follow from the mean Born charges, since their principal values run from −2.59 to −0.93 for O.", "The remaining notes are on the crystal's structure and ground state.", "Another structure of this formula, one from the Materials Project in space group Aem2, lies 8 meV per atom below the crystal."]}, "run_times": {"this_property": ["r²SCAN DFPT Γ-point phonons, permittivity and Born charges with their ground state (27 atoms, 3×3×3 k-mesh, further k-points of its own for the field's response): 2.0 min on 16 vCPUs (Intel Xeon)."]}}